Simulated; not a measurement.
{"formula": "Ca2Cu4Ga5", "space_group": "Immm", "property": "plasma frequency and Fermi velocity", "method": {"name": "r²SCAN", "program": "The DFT code and BoltzTraP2 26.3.1", "known_error": "In our tests on 28 metals, its plasma frequencies missed the measured ones by 13% in the median and were mostly too high, most of all in the magnets Fe and FeSn, at 1.7 and 2.6 times the measured."}, "notes": ["BoltzTraP2 interpolated the bands from 1352 irreducible k-points. The sums over the Fermi surface are at 300 K, without spin–orbit coupling. The plasma frequency is Drude's, unscreened. All electrons are taken to have one mean free path λ, which isn't calculated. Correlations that make electrons heavier are left out."], "values": {"plasma_frequency_eV": 4.32, "rms_fermi_velocity_1e5_m_per_s": 6.26, "resistivity_times_mean_free_path_1e-16_ohm_m2": 18.6, "lowest_plasma_frequency_eV": 3.2, "highest_plasma_frequency_eV": 5.14, "resistivity_times_mean_free_path_along_best_axis_1e-16_ohm_m2": 13.4, "resistivity_times_mean_free_path_along_worst_axis_1e-16_ohm_m2": 28.8}, "structure": {"cell": {"a": 5.143, "b": 9.08, "c": 8.2}, "sites": [["Ca", "4i", 0, 0, 0.2413], ["Cu", "8l", 0, 0.3247, 0.2549], ["Ga", "2b", 0, 0.5, 0.5], ["Ga", "8n", 0.2475, 0.269, 0]], "relaxed_in": "r²SCAN", "starting_structure": "a calculated one from the Alexandria database"}, "ground_state": {"method": "r²SCAN", "program": "dft", "energy_above_hull_meV_per_atom": 87, "magnetic_order": "none"}, "notes_on_the_results": {"notes": ["The plasma frequency is 5.14 eV along a, 4.40 along c and 3.20 along b, with a root mean square of 4.32. On their own k-mesh, these sums have 0.32 states per eV and atom at the Fermi level.", "The resistivity times λ is 13.4 × 10⁻¹⁶ Ω m² along a, 19.1 along c and 28.8 along b, with a harmonic mean of 18.6."]}, "run_times": {"this_property": ["r²SCAN single point with band energies, 8 runs (11 atoms, 256 k-points): from 8 s (bands at 72 k-points) to 60 s (bands at 676 k-points) on 16 vCPUs, summing to 3.3 min.", "BoltzTraP2, band interpolation and Boltzmann transport, 4 runs (11 atoms, 5 bands): from 10 s (72 irreducible k-points) to 20 s (1,352 irreducible k-points) on 4 vCPUs (Intel Xeon), summing to 51 s.", "Together these used 56 vCPU-minutes."]}}